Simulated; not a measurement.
{"formula": "ZnAl10O16", "space_group": "R3m", "property": "point defect", "of": {"defect": "Mg on Al's site", "site": ["Al", "3a", 0, 0, 0.6213]}, "method": {"name": "r²SCAN supercell at one k-point, searched from several starting structures in PBEsol, corrected for its size, and set against HSE06's band edges", "program": "VASP 6.6.1, with our DFT code for the band edges and the permittivity, and pydefect 0.10.1 for the correction", "known_error": "Twenty-four acceptors' levels were 0.26 eV from measured ones on average, and mostly too deep, and localised holes were up to 0.8 eV too deep; formation energies were 0.5 eV off for Schottky and Frenkel pairs, nearly all in halides, and a like calculation of neutral oxygen vacancies was 0.8 eV off."}, "notes": ["But for a few atoms, the crystal's cell is nearly 2 copies of a smaller one. The smaller cell's bands and phonon branches are folded into this one's zone, so a gap may be direct, or a state or mode lie at Γ, only by that folding.", "The remaining notes are on the crystal's structure and ground state.", "The gap in r²SCAN is typically 20 to 30% too narrow, by our tests."], "caution": "Some of these results are doubtful; see the notes after them.", "values": {"host_band_gap_eV": 6.41, "stable_charges": [0, -1], "further_charges_may_be_stable": true, "transition_levels": [{"charges": "0/-1", "above_valence_band_eV": 1.29, "below_conduction_band_eV": 5.11, "kind": "hole localised at the defect"}], "formation_energy_with_fermi_level_at_valence_band_top_eV": {"0": 0.91, "-1": 2.2}, "formation_energy_with_fermi_level_in_mid_gap_eV": -1.0, "growth_for_these_energies": {"favours_the_defect": "most", "chemical_potentials_from_elements_at_0_K_eV": {"Mg": -5.14, "Al": -6.62}, "in_equilibrium_with": ["the phases into which the crystal would decompose, in its place", "O₂ gas at 1000 K and 1 bar", "solid Al₂O₃ from the Materials Project", "solid MgAl₂O₄ from the Materials Project"]}, "unpaired_electrons": {"0": 1, "-1": 0}, "capture_of_a_carrier": {"charge_before": 0, "captures": "electron", "zero_phonon_line_eV": 5.11, "relaxation_energy_eV": 1.33, "mean_phonon_energy_meV": 77, "huang_rhys_factor": 17.4, "classical_barrier_to_nonradiative_capture_eV": 2.68, "emission_peak_if_radiative_eV": 3.78, "emission_width_at_300_K_eV": 0.79}}, "structure": {"cell": {"a": 5.656, "c": 27.116}, "sites": [["Zn", "3a", 0, 0, 0.0002], ["Al", "3a", 0, 0, 0.1185], ["Al", "3a", 0, 0, 0.3118], ["Al", "3a", 0, 0, 0.5001], ["Al", "3a", 0, 0, 0.6213], ["Al", "9b", 0.1615, 0.8385, 0.8895], ["Al", "9b", 0.1686, 0.8314, 0.3968], ["O", "3a", 0, 0, 0.1874], ["O", "3a", 0, 0, 0.4344], ["O", "3a", 0, 0, 0.6878], ["O", "3a", 0, 0, 0.9273], ["O", "9b", 0.1542, 0.8458, 0.2676], ["O", "9b", 0.165, 0.835, 0.7629], ["O", "9b", 0.166, 0.834, 0.5237], ["O", "9b", 0.1875, 0.8125, 0.0217]], "relaxed_in": "r²SCAN", "starting_structure": "a calculated one from the Materials Project"}, "ground_state": {"method": "r²SCAN", "program": "our DFT code", "energy_above_hull_meV_per_atom": 29, "magnetic_order": "none"}, "notes_on_the_results": {"notes": ["Charges from +1 to −1 were calculated, in a supercell of 81 atoms whose images lie 9.6 Å apart. There, at one mean-value k-point, away from Γ, VASP relaxed eleven defect structures with PBEsol, and then, with r²SCAN, the best at each charge that the defect held. A relaxation stops, often at its first step in the second functional, once it is predicted to gain under 4 meV more in the first or 8 meV in the second, and that gain is counted. One that runs out of steps may have up to 50 meV left. The size correction (after Kumagai and Oba) uses a static permittivity of 8.4 to 8.6 by axis. Of three sites it is on the one that is lowest at a charge of −1, by 0.95 and 1.39 eV in PBEsol. Its other charges were started only there, and on another site its levels may differ. Of the six sites that Al has, only three were calculated.", "Aligned by the mean electrostatic potential, HSE06's valence-band top lies 0.93 eV below r²SCAN's, and its conduction-band bottom 0.15 eV above r²SCAN's, whose gap is 5.33 eV with the supercell's settings. Unless it is said below, a deep level stays put while those edges move, so its depth changes by that edge's shift.", "At the level (0/−1) the hole is localised on a single O (one with 3 Al neighbours). Its energy is taken from the orbital that it empties, in the distorted cell with that orbital filled, since r²SCAN would spread it out, and moves with the valence-band top from r²SCAN to HSE06. It isn't known whether the defect can turn positive, since no starting structure put a second hole into the first one's distortion.", "At a charge of −1, it has 4 O at 1.96 to 1.98 Å, where Al had 4 O at 1.81 to 1.84 Å. At a charge of 0 the defect has the localised hole. 80% of its orbital is on one O. The O's 3 bonds to Al, of 1.74 to 1.84 Å, lengthen by between 0.11 and 0.15 Å.", "These energies put the crystal 29 meV per atom above its competing phases of other formulas, which is within the functional's error, so it is taken as level with them, which narrows the chemical potentials' range or fixes them.", "At a charge of 0 the defect can capture an electron from the conduction-band bottom, which frees 5.11 eV. The atoms then move, by 1.3 amu^½ Å in mass-weighted distance, and give 1.33 eV to phonons, so the emission peaks at 3.78 eV. Of that relaxation, 0.45 eV is the correction for the cell's size, mostly for the ions' polarisation beyond it. The motion and its forces are only those within the cell. By the forces that set off that motion, the phonons' mean energy is 77 meV, and so the Huang–Rhys factor is 17. That makes the band 0.75 eV wide at half its height in the cold, and 0.79 eV at 300 K. The two states' parabolas cross 2.7 eV up, which is the classical barrier to capture without light. Any error in HSE06's gap passes into these energies. Stiff modes rule the phonons' mean energy, so the Huang–Rhys factor is a lower bound. In our tests in GaN, this method's emission peaks were 0.15 to 0.9 eV too low.", "By this method a hole also traps itself in the perfect crystal, by 0.95 eV, so no more than the rest of its depth binds it to the defect.", "With the Fermi level at the valence-band top, the formation energy is 1.99 eV at a charge of +1. By these runs that charge is never stable, and in a larger cell the defect may not keep it.", "O₂ is taken as no richer than at 1000 K and 1 bar, and all else is at 0 K. With the Fermi level less than 4.20 eV below the conduction-band bottom its energy is below zero, so it would form until it had pushed the Fermi level back.", "Only the nearest neighbours are listed, so longer bonds may be left out. HSE06 often makes so wide a gap too narrow, by a few tenths of an eV or, in the widest, by over 2 eV, so levels may lie further from one edge or both than is given, and one just inside the true gap may be missed. The edges' error also passes into the formation energies of charged states, and of those with a shallow or localised carrier."]}, "run_times": {"this_property": ["Our DFT code, r²SCAN single point (27 atoms, 32 k-points): 10 s on 4 vCPUs (Intel Xeon Platinum 8488C).", "Our DFT code, HSE06 single point with band energies (27 atoms, 25 k-points, bands at 1 k-point): 41 s on 16 vCPUs (AMD EPYC).", "Our DFT code, r²SCAN single point with band energies (27 atoms, 108 k-points, bands at 4 k-points): 18 s on 4 vCPUs (AMD EPYC).", "Our DFT code, r²SCAN DFPT Γ-point phonons, permittivity and Born charges with their ground state (27 atoms, 32 k-points, further k-points of its own for the field's response): 43 s on 16 vCPUs (AMD EPYC).", "pydefect, finite-size charge corrections, 14 runs: 2 to 3 s each on 4 vCPUs (AMD EPYC), summing to 29 s.", "Its runs, timed or not, include those on the perfect crystal, and any on an element, but not those behind its hull of competing phases."]}}